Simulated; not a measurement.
{"formula": "Ba3Br2F4", "space_group": "I4/mmm", "property": "Bader charges", "method": {"name": "r²SCAN, with Bader's analysis of the density", "program": "our DFT code", "known_error": "In our tests on over 100 crystals, our DFT code's and VASP's mean charges of an element differed by 0.01 e in the median, and by about 0.3 e at most, in perchlorates, where our DFT code's match a calculation with all the electrons."}, "notes": ["Sites are numbered by element in the order of the structure's list, and are given only where an element's atoms differ by 0.05 e or more.", "A Bader charge is not an oxidation state: in a salt it's usually smaller, and in an alloy it also counts how the atoms share the space.", "Our own script averages the atoms' charges, and gives any maximum of the density on a bond between two like atoms of a non-metal or metalloid to those atoms.", "The remaining notes are on the crystal's structure and ground state.", "The gap of a halide in r²SCAN is typically 25 to 35% too narrow, by our tests."], "structure": {"cell": {"a": 4.458, "c": 21.348}, "sites": [["Ba", "2a", 0, 0, 0], ["Ba", "4e", 0, 0, 0.3599], ["Br", "4e", 0, 0, 0.1973], ["F", "8g", 0, 0.5, 0.0705]], "relaxed_in": "r²SCAN", "starting_structure": "a calculated one, made by putting other elements into a structure from the Materials Project or the Crystallography Open Database and relaxing it with the learned potential PET-OMat"}, "values": {"mean_charges_e": {"Ba": 1.67, "Br": -0.79, "F": -0.86}, "charges_of_unlike_sites_e": {"Ba1": 1.72, "Ba2": 1.64}, "mean_basin_volumes_Å3": {"Ba": 24.6, "Br": 36.7, "F": 15.7}}, "ground_state": {"method": "r²SCAN", "program": "our DFT code", "energy_above_hull_meV_per_atom": 5, "magnetic_order": "none"}, "run_times": {"this_property": ["Our DFT code, r²SCAN single point with Bader charges (9 atoms, 243 k-points): 12 s on 4 vCPUs (Intel Xeon)."]}}